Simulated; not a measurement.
{"formula": "HfNiIrPt", "space_group": "Pmmm", "property": "plasma frequency and Fermi velocity", "method": {"name": "r²SCAN", "program": "The DFT code and BoltzTraP2 26.3.1", "known_error": "In our tests on 28 metals, its plasma frequencies missed the measured ones by 13% in the median and were mostly too high, most of all in the magnets Fe and FeSn, at 1.7 and 2.6 times the measured."}, "notes": ["BoltzTraP2 interpolated the bands from 546 irreducible k-points. The sums over the Fermi surface are at 300 K, without spin–orbit coupling. The plasma frequency is Drude's, unscreened. All electrons are taken to have one mean free path λ, which isn't calculated. Correlations that make electrons heavier are left out.", "These are the figures of the magnetic order that is given, and can change much with that order.", "The remaining notes are on the crystal's structure and ground state.", "r²SCAN can give a metal moments that are too large, or that the real one lacks, and can choose the wrong order."], "values": {"plasma_frequency_eV": 4.05, "rms_fermi_velocity_1e5_m_per_s": 5.04, "resistivity_times_mean_free_path_1e-16_ohm_m2": 16.9, "lowest_plasma_frequency_eV": 3.45, "highest_plasma_frequency_eV": 4.48, "resistivity_times_mean_free_path_along_best_axis_1e-16_ohm_m2": 14.0, "resistivity_times_mean_free_path_along_worst_axis_1e-16_ohm_m2": 22.7, "spin_polarisation_of_current_percent": -18}, "structure": {"cell": {"a": 3.811, "b": 3.881, "c": 4.004}, "sites": [["Hf", "1a", 0, 0, 0], ["Ni", "1g", 0, 0.5, 0.5], ["Ir", "1f", 0.5, 0.5, 0], ["Pt", "1d", 0.5, 0, 0.5]], "relaxed_in": "r²SCAN", "starting_structure": "a calculated one from the Alexandria database"}, "ground_state": {"method": "r²SCAN", "program": "dft", "energy_above_hull_meV_per_atom": 5, "magnetic_order": "ferromagnetic"}, "notes_on_the_results": {"notes": ["The plasma frequency is 4.48 eV along c, 4.13 along b and 3.45 along a, with a root mean square of 4.05.", "The resistivity times λ is 14.0 × 10⁻¹⁶ Ω m² along c, 16.2 along b and 22.7 along a, with a harmonic mean of 16.9.", "The mean plasma frequency is 2.59 eV for the majority spin and 3.11 eV for the minority spin, which add in squares. In these sums the two spins have 0.07 and 0.29 states per eV and atom, with root-mean-square velocities of 7.23 and 4.32 × 10⁵ m/s. With one relaxation time, the current's spin polarisation is 18%, in favour of the minority spin."]}, "run_times": {"this_property": ["r²SCAN single point with band energies, 3 runs (4 atoms, 3,456 k-points, spin-polarised): from 17 s (bands at 219 k-points) to 22 s (bands at 320 k-points) on 16 vCPUs (AMD EPYC), summing to 61 s.", "BoltzTraP2, band interpolation and Boltzmann transport, 2 runs (4 atoms, 11 bands): 22 s (219 irreducible k-points) and 26 s (546 irreducible k-points) on 4 vCPUs (Intel Xeon).", "Together these used 19 vCPU-minutes."]}}